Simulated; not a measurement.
{"fragment": "Ta(NH3)Cl2", "formula": "TaH3NCl2", "face": "ε-TaN(10-11)", "about": "Part of a network of reactions for the thermal atomic layer deposition of TaN on itself. The slab was cut from the crystal at rev-vdW-DF2's lattice (a = 5.210, c = 2.913 Å), and is 9.2 Å thick, with its lowest 58% of atoms held and N outermost. In rev-vdW-DF2 it had the lowest surface energy of 12 endings with the film's own formula, of 4 low-index faces that aren't polar, each in its smallest cell. In rev-vdW-DF2's tests of this slab with Cl, CO and an adatom, a finer k-mesh than the energies' moved an energy of adsorption by up to 0.02 eV (0.7%), a wider cell (where the site was the same) by 0.006 eV (0.3%), and more held layers by 0.03 eV (1.1%), where the percentages are of those energies' mean size. Vibrations are taken on a rigid slab, so by the reduced mass the stretch of a bond to one of its N, other than H's, can be a quarter or more too low. The film is taken to be this form of the crystal, though it may grow in another, or be amorphous.", "method": "Plane-wave PAW DFT. rev-vdW-DF2 made the structures and vibrations, from starts that learned potentials proposed, and r²SCAN+rVV10, optB88-vdW and RPBE are single points on those structures. optB88-vdW is close kin to rev-vdW-DF2, so their agreement shows little, and RPBE has no dispersion, so it binds large fragments too weakly. A star marks what is adsorbed. Each fragment is alone in its cell on a clean face, where a film that grows is crowded and rough. Energies are electronic, with no zero-point energy unless they say so. The slab is Ta48N48, with its lowest 56 atoms held, in a cell of 1.12 nm² by 25 Å, with a dipole correction. Its k-mesh is 2×2 shifted for structures and 3×3 shifted for energies, which are extrapolated from a Gaussian smearing of 0.2 eV. Each energy had a search for lower electronic states. rev-vdW-DF2's also tested for a magnet, and the other methods have spin only where it found one. Free molecules and solids were relaxed in rev-vdW-DF2 too, in cells and meshes of their own, and each method has one cutoff for them and the slab. Atoms count as bonded within 1.22 times the sum of their covalent radii plus 0.1 Å, and hollows of different stacking aren't told apart. Wavenumbers are with the slab held still, so by the reduced mass the stretch of a bond to one of its atoms is too low, by up to about half where that atom is much the lighter.", "search": "The learned potential PET-MAD relaxed 112 starts, which were made by docking it at random sites. It then tried 64 changes to the lowest. Another learned potential relaxed 144 more starts. DFT relaxed 5 of the proposed structures.", "known_errors": ["Against 9 binding energies of H, O and small molecules on Ru, Rh and Ir, derived from measurements, the mean absolute error was 0.33 eV (29% of the mean size) in rev-vdW-DF2, 0.49 (43%) in r²SCAN+rVV10, 0.33 (29%) in optB88-vdW and 0.29 (25%) in RPBE. In rev-vdW-DF2, all of them were too strong. RPBE's error is mostly that of NH₃ and two alkanes, which it binds too weakly or not at all. In rev-vdW-DF2, 7 differences between them of over 0.2 eV (0.61 on average) were 25% off, and 100% had the right sign. So rev-vdW-DF2 missed our pass mark (0.2 eV and 25%, with differences under 50% off and 85% right in sign). Trends between faces are barely tested. No measured case had a halogen, a precursor or a large ligand, or was on Mo or a compound.", "In all 26 whole reactions that were checked against tabulated enthalpies (of metal halides, carbonyls and RuO₄), all four methods put the way from the gaseous precursor to the film too far uphill, by a mean 1.6 to 1.9 eV a molecule (47% to 57% of the mean size). Their spread doesn't show this error, and how it's shared among the steps is unknown.", "A random 75 early fragments were searched again, about three times as hard and from another seed. In rev-vdW-DF2 that found a state over 0.1 eV lower (3% of a mean formation energy) in 6 of them, by at most 0.8 eV. The larger ones among them had had about 50 to 65 starts on PET-MAD, where later ones have 112."], "first_starts_that_became_something_else_on_PET-MAD": {"Ta(NH3)Cl* + Cl*": 15, "TaCl2* + NH3*": 4, "Ta(NH2)Cl2* + H*": 1}, "formation_energy_eV": {"reaction": "Ta(solid) + 2 HCl(g) + NH3(g) → Ta(NH3)Cl2* + H2(g)", "rev-vdW-DF2": -4.83, "r²SCAN+rVV10": -5.21, "optB88-vdW": -5.02, "RPBE": -3.61, "range": "1.60 eV, 34% of their mean size (0.38 eV without RPBE)", "signs": "agree"}, "in_rev-vdW-DF2": {"bonded": "Ta to 2 N and 4 Ta; Cl to 1 Ta", "bonds_to_the_slab_Å": {"Ta1–N(s)": [1.97, 2.1], "Ta1–Ta(s)": [2.77, 3.15, 3.19, 3.46], "Cl3–Ta(s)": [2.51]}, "own_bonds_Å": {"Ta1–Cl2": 2.38, "Ta1–Cl3": 2.51, "Ta1–N4": 2.31, "N4–H5": 1.03, "N4–H6": 1.02, "N4–H7": 1.03}, "bader_charge_e": 0.59, "bader_charges_e": {"Ta1": 1.79, "Cl2": -0.64, "Cl3": -0.64, "N4": -1.07, "H5": 0.38, "H6": 0.39, "H7": 0.39}, "work_function_eV": {"clean": 4.28, "with_it": 4.03}, "d_band_centre_of_the_bonded_atoms_when_clean_eV": 0.95, "largest_move_of_a_slab_atom_Å": 0.16, "wavenumbers_cm-1": "47 55 81 106 129 157 166 176 195 227 275 316 355 617 640 1194 1584 1599 3306 3405 3436", "poses_and_their_eV_above_it_on_the_structures_mesh": [["Ta to 2 N and 4 Ta; Cl to 1 Ta", 0.0], ["Ta to 2 N and 4 Ta; Cl to 1 Ta", 0.03], ["Ta to 2 N and 4 Ta; Cl to 1 Ta (×2)", 0.19], ["Ta to 2 N and 3 Ta; Cl to 2 Ta", 0.21], ["Ta to 1 N and 4 Ta; Cl to 1 Ta (×2)", 0.26]], "structure_Å": "Ta1 0.00 0.00 1.08; Cl2 -1.06 0.98 2.98; Cl3 2.25 0.73 1.93; N4 0.37 -1.70 2.61; H5 -0.15 -2.55 2.39; H6 1.37 -1.94 2.62; H7 0.10 -1.39 3.55; Ta(s) -1.43 0.18 -1.28; Ta(s) 0.53 2.79 -0.89; Ta(s) 0.57 -2.46 -0.87; N(s) 0.64 0.74 -0.78; Ta(s) 2.75 0.11 -0.45; N(s) -0.99 -1.42 0.14"}, "run_times": ["a search for a fragment's poses with the learned potential PET-MAD (103 atoms): 659 s on 16 vCPUs (Intel Xeon).", "relaxations with a learned potential, and not DFT (103 atoms): 23 s on one shared H100.", "rev-vdW-DF2 relaxation of a slab, 6 runs (96 to 103 atoms): 72 to 502 s each on 16 vCPUs (AMD EPYC, Intel Xeon).", "rev-vdW-DF2 single point on a slab, with a search for lower electronic states, 3 runs (96 to 103 atoms): 51 to 1,028 s each on 16 vCPUs (Intel Xeon).", "r²SCAN+rVV10 single point on a slab, with a search for lower electronic states, 2 runs (96 to 103 atoms): 247 to 514 s each on 16 vCPUs (AMD EPYC, Intel Xeon).", "optB88-vdW single point on a slab, with a search for lower electronic states, 2 runs (96 to 103 atoms): 78 to 141 s each on 16 vCPUs (AMD EPYC, Intel Xeon).", "RPBE single point on a slab, with a search for lower electronic states, 2 runs (96 to 103 atoms): 105 to 153 s each on 16 vCPUs (AMD EPYC, Intel Xeon).", "rev-vdW-DF2 force constants of an adsorbate by finite differences in the DFT code, 2 runs (103 atoms): 1,398 to 1,591 s each on 16 vCPUs (Intel Xeon)."]}